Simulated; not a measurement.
{"formula": "Sr2ZnBiP", "space_group": "P2_1/m", "property": "point defect", "of": {"defect": "C on Bi's site"}, "method": {"name": "HSE06 supercell at one k-point, with the atoms held where r²SCAN+rVV10 left them after a search in PBEsol, and corrected for its size", "program": "VASP 6.6.1, with our DFT code for the band gap and the permittivities, and pydefect 0.10.1 for the correction"}, "notes": ["Charges from +1 to −1 were calculated, in a supercell of 50 atoms whose images lie 11.2 Å apart. There, at one mean-value k-point, away from Γ, VASP relaxed ten defect structures with PBEsol, and then, with r²SCAN+rVV10, the best at each charge that the defect held. A relaxation stops, often at its first step in the second functional, once it is predicted to gain under 4 meV more in the first or 8 meV in the second, and that gain is counted. One that runs out of steps may have up to 50 meV left. The size correction (after Kumagai and Oba) uses a static permittivity of 13 to 20 by axis.", "Only the nearest neighbours are listed, so longer bonds may be left out.", "A shallow level's depth isn't the hybrid's own, since the model takes its mass and permittivity from the study in r²SCAN.", "The remaining notes are on the crystal's structure and ground state.", "Without spin–orbit coupling, the gap in r²SCAN+rVV10 of a compound of Pb, Bi or Po can be far wider than the real one, as it is in PbTe and Bi₂Te₃.", "With spin–orbit coupling a gap in r²SCAN+rVV10 is usually too narrow, so it needn't be nearer the real one than the gap without."], "caution": "Some of these results are doubtful; see the notes after them.", "structure": {"cell": {"a": 7.585, "b": 4.484, "c": 9.378, "beta": 106.74}, "sites": [["Sr", "2e", 0.1946, 0.25, 0.3932], ["Sr", "2e", 0.2259, 0.25, 0.9733], ["Zn", "2e", 0.5191, 0.25, 0.74], ["Bi", "2e", 0.6938, 0.25, 0.3014], ["P", "2e", 0.8286, 0.25, 0.8235]], "relaxed_in": "r²SCAN+rVV10", "starting_structure": "a calculated one from the Alexandria database"}, "values": {"host_band_gap_eV": 0.84, "stable_charges": [0, -1], "transition_levels": [{"charges": "0/-1", "above_valence_band_eV": 0.0, "below_conduction_band_eV": 0.84, "kind": "shallow acceptor"}]}, "ground_state": {"method": "r²SCAN+rVV10", "program": "our DFT code", "energy_above_hull_meV_per_atom": 3, "magnetic_order": "none"}, "notes_on_the_results": {"notes": ["VASP then ran HSE06 on three of the defect's structures and on the perfect cell, with the atoms held. Those are the states that were stable in r²SCAN or might become so, and the hybrid hasn't tested any other charge. The valence-band top is the perfect cell's highest level, moved by r²SCAN's step from its k-point to the true top, and the gap of 0.8 eV is HSE06's by our DFT code. These values leave out spin–orbit coupling, which narrows the ground state's gap by 0.14 eV.", "As the Fermi level rises through the gap, the defect's charge goes from 0 to −1. (0/−1) is shallow: no deeper state of its hole was found, and a hydrogen-like model with a calculated band mass of 0.16 free-electron masses binds it by under 0.01 eV. No positive state was found to be stable in the gap (though the crossing (+1/−1) lies only 0.06 eV inside the valence band).", "Counting from the valence-band top, the study from r²SCAN+rVV10's energies, in the same gap, has (0/−1) shallow, under 0.01 eV from the valence-band top by a hydrogen-like model.", "At a charge of −1, it has 2 Zn at 1.98 Å and 3 Sr at 2.94 to 2.97 Å, where Bi had 2 Zn at 2.73 Å and 5 Sr at 3.54 to 3.64 Å (of which 2 Sr are now 4.08 Å away), and lies 0.6 Å off the site, and 2 Zn atoms have moved 0.9 Å towards the defect's site.", "In HSE06 some of the charge is in a band at a charge of 0, so that state is left out.", "These further numbers aren't settled. A state at a charge of 0 isn't counted, since some of the charge is in a band. If it is counted, then by HSE06's own states, at +1, 0 and −1, (0/−1) lies 0.20 eV inside the valence band. The energy of so spread a hole depends on the cell. At its one k-point, the perfect crystal's highest filled level lies 0.49 eV below the valence-band top, and the hole gains up to 0.09 eV by exchange with itself."], "on_the_method": {"known_error": "Only two deep acceptors' levels were checked, which were 0.06 and 0.13 eV deeper than measured."}}, "run_times": {"this_property": ["Our DFT code, r²SCAN single point, 2 runs (10 atoms): 10 s (36 k-points) and 22 s (120 k-points) on 4 vCPUs (AMD EPYC).", "Our DFT code, r²SCAN single point with band energies (10 atoms, 72 k-points, bands at 134 k-points): 13 s on 16 vCPUs (AMD EPYC).", "Our DFT code, r²SCAN single point with band energies, 2 runs (10 atoms, 72 k-points): 16 s (bands at 16 k-points) and 16 s (bands at 15 k-points) on 4 vCPUs (AMD EPYC).", "Our DFT code, HSE06 single point with band energies (10 atoms, 50 k-points, bands at 1 k-point): 1.7 min on 16 vCPUs (AMD EPYC).", "Our DFT code, r²SCAN single point with band energies (10 atoms, 72 k-points, bands at 4 k-points): 19 s on 4 vCPUs (Intel Xeon).", "Our DFT code, r²SCAN DFPT Γ-point phonons, permittivity and Born charges with their ground state (10 atoms, 120 k-points, further k-points of its own for the field's response): 1.9 min on 16 vCPUs (AMD EPYC).", "pydefect, finite-size charge corrections, 15 runs: 2 s each on 4 vCPUs, summing to 30 s.", "Its runs, timed or not, include those on the perfect crystal, and the semilocal search for the defect's structures."]}}